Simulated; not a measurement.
{"film": "TiSi", "face": "TiSi(210)", "precursor": "TiI4", "co_reactants": ["SiH4"], "about": "A calculated cycle of thermal atomic layer deposition (ALD), in growth on one face of the film itself, so it says nothing of nucleation on another material. Its values are calculated, and use a measurement only where they say so. The precursor and the process may never have been tried, and volatility wasn't calculated. * marks an adsorbed species, (g) a gas and (s) a solid. Formulas show which atoms are joined, and no multiple bonds.", "caveat": "In rev-vdW-DF2's tests of this slab with Cl, CO and an adatom, a finer k-mesh than the energies' moved an energy of adsorption by up to 0.005 eV (0.3%), a wider cell (where the site was the same) by 0.006 eV (0.4%), and more held layers by 0.03 eV (1.6%), where the percentages are of those energies' mean size.", "series": ["Thermal ALD on TiSi(210) with SiH4, in which the metal's precursor changes", "Thermal ALD on TiSi(210) from TiI4, in which the co-reactant changes", "Thermal ALD from TiI4 and SiH4, in which the film or its face changes"], "conditions": "TiI4 at 10 Pa for 2 s, then SiH4 at 100 Pa for 10 s, each followed by 5 s in vacuum.", "method": {"slab": "The slab was cut from the crystal at rev-vdW-DF2's lattice (a = 6.520, b = 3.632, c = 4.994 Å), and is 8.2 Å thick, with its lowest 56% of atoms held and Si outermost. In rev-vdW-DF2 it had the lowest surface energy of 38 endings of 9 low-index faces that aren't polar, each in its smallest cell, at chemical potentials midway between those of the film's equilibria with its two neighbouring solids.", "dft": "Plane-wave PAW DFT in our DFT code. Each adsorbed fragment and each step was calculated alone on a slab about 11 to 14 Å wide. Learned potentials proposed poses and paths, and rev-vdW-DF2 gave the structures and the adsorbates' harmonic vibrations. r²SCAN+rVV10, optB88-vdW and RPBE are single points on those. optB88-vdW is close kin to rev-vdW-DF2, so their agreement shows little. RPBE has no dispersion, and can leave a molecule unbound on those structures, which acts as a false barrier to its landing, so its kinetics means little for bulky precursors.", "network": "The steps were listed by rule: the loss of each ligand, the scissions of small fragments, chosen transfers of H and of ligands, and the ways to volatile products. A step outside that list may be faster. A metal complex or silane that any of our cycles doses is taken only in the pose in which it lands, even where a step makes it on the face. Some have a form that is lower by 0.2 to about 2 eV, so such a step can be far too slow.", "rates": "Harmonic transition-state theory, on the adsorbates' own modes less a saddle's lowest, with those under 50 cm⁻¹ raised to that, and ideal gases with their full entropy. There's no tunnelling, and equivalent paths count once. Diffusion and a molecule's landing in its adsorbed state are assumed to have no barrier. An atom joins or leaves a solid, with no barrier, as a bare adatom. On a flat face a lone one usually lies well above the solid, so the last ligand may leave more easily at a real step or island. A metal atom can also do so with one of the face's O, as at a kink, and in a further run with one halogen. Either can give etching, which may or may not be real. Where DFT's layers of a compound film's own elements, or of Al or Zn, gather into islands, atoms also pass straight between those and the solids, which can speed etching as well as growth, though a step's values are a lone adatom's. Other atoms first have to leave theirs.", "simulation": "Our own mean-field rate equations, with 15 sites a nm² and nothing fitted to measurements, ran from the clean face for up to 100 cycles. Residues can go on building up for thousands, so even a growth that isn't marked as still changing may later fall, or stop. By-products never return, one with a metal, Si or B but no C or H leaves no faster than its vapour pressure in that functional allows (where it isn't also a reactant, and the calculated solids and 100 Pa of O2 can make it up; RPBE's is often many powers of ten above the others', and can give false etching), and the face keeps its structure. In a cycle, residues stay on top and block the face, and a solid that their chemical potentials favour is only noted. The precursor was also run by itself, on the steps that all its cycles on this face share, and once more with its metal's carbides, nitrides, oxides and phosphides free to grow and one atomic layer of the film within reach. Any carbon of its own can also become graphite, with no barrier, in a third such run, and in no other. In those three its own O, and its N except on a nitride, are crowded as its other fragments are. No other solid has a surface of its own, so the model can miss the growth of an oxide that ends a real window. The cycles ended sooner only where they repeated exactly, or were very slow to integrate. Any others are marked as still changing if their deposit varied by over 5% plus 0.005 atoms a nm² in the last 30, unless they swing. A swing's mean can depend on the time steps. The metal and each calculated compound of the film's two elements can grow, with no barrier to nucleation or to mixing, though a bare metal atom reaches a compound only through its pure solid, and one atomic layer of the earlier film can react in each cycle, or in the whole of a reactant's run by itself. Many windows rest on that depth. Si or B that nothing takes up stays adsorbed, so its dose limits itself by assumption. Bare foreign adatoms that are under 1e-20 a site name no solid, unless the face also holds islands of them, or bare carbon chains. A gas whose solids weren't calculated is assumed to have another halide's vapour pressure: TiI3 takes TiBr3's. In rev-vdW-DF2 at 300 °C, 37 pairs of one metal's like chlorides, bromides and iodides, of which at least one was under 100 Pa, differed by a mean 0.8 powers of ten (6% of the free energy of vaporisation), and Mo's and Rh's fluorides by up to 4.", "crowding": "A fragment's binding weakens as in DFT's layers of it, or of one with the same two or more atoms other than H, and steeply beyond the densest, which a small cell can make too sharp for a large ligand. Any other, and NH3, is raised by the layer's spreading pressure times its van der Waals footprint, and if it's volatile by at most its binding. Any attraction in DFT's layers is left out, unless single atoms gather into islands. A gas with a calculated vapour pressure counts as volatile above 1e-4 Pa, a sharp switch that can itself start or stop the growth. Only this cycle's own layers lend their curves, so another cycle on this face may crowd the same fragment differently. A molecule that may lie on top of the layer takes almost no room, so one that evaporates slowly can pile up past a layer. A metal complex's saddle is raised as its reactants are, and any other by the mean of its two sides. There are no hydrogen bonds between unlike species, so NH3 and H2O are hindered too much. In 5678 of our rev-vdW-DF2 calculations of a fragment or a saddle in a layer of another, made after this rule was chosen, the mean rise was 0.52 eV, and 0.80 eV by this rule, whose mean error was 0.50 eV (77% of the rises' mean size). 40% of those layers were of O, CO, Cl or F, and 75% on pure metals. A full layer can jam, since a step's products need their whole size in it, which can give a false lack of growth. Growth can be very sensitive to those sizes: making one residue 7% smaller cut one cycle's a hundredfold, and giving fragments that differ only in H their own sizes, in place of one, moved some onsets by over 200 K, in several functionals alike. The model also assumes that H crowds only H, that bare metal atoms crowd only each other, that a co-reactant's own O, N, halogen, Si, B, Al or Zn species crowd only each other (but for O beside a halide or oxide precursor), and that all the rest crowd each other. In DFT's layers those groups do crowd each other. The assumption stands in for a real layer's defects and for reactions on top of it, so the groups' amounts can add up to more than a real face holds. One further run has a single group."}, "checks_against_measurements": ["This model missed our pass mark against published processes (70% of each outcome right, and temperatures within 50 K, better than guessing their median and 75% in order). So did an earlier version, whose cases guided its changes. It ran at its own doses, on flat faces, and is fitted to no case, but wasn't built blind to any. Growth counted, self-limited or not, at any temperature that the paper tried, unless one foreign solid stayed favoured. The figures are rev-vdW-DF2's. Its new cases are too few for a pass. Of 6 processes that grew the metal, it grew it in 3, but all of those are just old cases with one more dose. In 6 that grew an oxide or a nitride, it grew no metal, but nothing else either. For 7 precursors, its temperatures of decomposition were a mean 219 K from the published ones (42% of the absolute temperature; +162 K with its sign), or 120 K (23%; +40 K) if their carbon can become graphite, against 85 K for guessing their median. Many of the published ones are only upper bounds, and one is disputed. On the old cases, which are no test of the changes, it grew the metal in 19 of the 24 that did (RPBE in 4, and rev-vdW-DF2 in 2 if every adsorbate crowds every other), and wrongly in 3 of the 11 that didn't. It was off by 78 K (16%; +58 K) in 18 lowest reported temperatures of growth, against 47 K for guessing, and by 267 K (50%; +255 K) in 8 of decomposition, or 126 K (24%; +37 K) with graphite, against 86 K. Temperatures outside 50 to 650 °C count as those ends, and without graphite 9 of the 15 precursors didn't decompose below 650 °C. Most of the processes that grew the metal burn the ligands of Ru, Rh or Ir, and none confirms the model's growth from a chloride, or of a silicide or an aluminide.", "The model also missed our pass mark on published processes for Co, Cu, Ni, Pt, W and four nitrides, with no silicide or aluminide among them. They were listed beforehand, but the model was then changed after runs on closely related cycles, and a few weren't calculated. In rev-vdW-DF2 it grew the metal in 13 of 15 that did (7 if every adsorbate crowds every other, and 4 in RPBE), though two of those were only a Cu precursor's own decomposition. The count stayed at 13 until more of nitrogen's steps were added, which made it 14, but that came after these results had been seen, so the gain is no test. It grew the metal in just 2 of 12 more that had been set aside as poorer tests. It grew a conducting nitride in 2 of 10 that did, and only from 450 °C. Of 28 that gave an oxide, another nitride or nothing, it wrongly grew the conductor in 11 (4 with that crowding), and nothing in 14. With O₂ or O₃ as the only co-reactant, all 12 processes of Co, Cu, Ni and W really gave oxides, but it gave the metal in 7. It was off by a mean 122 K (23% of the absolute temperature; +89 K with its sign) in 11 lowest reported temperatures of growth, most of all on the nitrides, against 79 K for guessing their median. In 11 temperatures of decomposition, many only bounds and none on Cu or Ni, it was off by 264 K (51%; +264 K), or 135 K (26%; +84 K) with graphite, against 66 K. Those figures count as 650 °C the 2 that didn't grow below that, and the 7 that didn't decompose (1 with graphite).", "Against the tabulated enthalpies of 26 whole reactions of 12 precursors (halides, carbonyls and RuO₄), for each molecule of precursor, the mean absolute error was 1.57 eV (47% of the mean size) in rev-vdW-DF2, 1.59 (47%) in r²SCAN+rVV10, 1.94 (57%) in optB88-vdW and 1.76 (52%) in RPBE. Every one was too far uphill in every method, so the methods' spread doesn't show this error. VASP repeated three of them in all but RPBE, and was a further 0.05 to 0.36 eV uphill (2% to 13% of the error). In rev-vdW-DF2, 93 differences between them of over 0.3 eV (5.1 on average) were 15% off, and 95% had the right sign. So rev-vdW-DF2 missed our pass mark (0.5 eV and 15%). For 3 that burn two precursors' ligands, the mean absolute error was 5.53 eV (8.9% of the mean size) in rev-vdW-DF2, 4.46 (7.1%) in r²SCAN+rVV10, 5.67 (9.1%) in optB88-vdW and 4.88 (7.8%) in RPBE. So rev-vdW-DF2 missed our pass mark (the same).", "Against 15 barriers of small molecules on Ru, Rh, Ir and NiAl, derived from measurements (three are those of functionals that match molecular beams, one of them RPBE), the mean absolute error was 0.41 eV (46% of the mean size) in rev-vdW-DF2, 0.50 (55%) in r²SCAN+rVV10, 0.35 (39%) in optB88-vdW and 0.16 (18%) in RPBE. On average rev-vdW-DF2 put the 7 from the gas 0.56 eV (77%) too low, the 5 splittings on the surface 0.29 eV (31%) too low and the 3 recombinations 0.28 eV (22%) too high. In rev-vdW-DF2, 29 differences between them of over 0.2 eV (0.87 on average) were 58% off, and 86% had the right sign. So rev-vdW-DF2 missed our pass mark (0.2 eV and 25%, with differences under 50% off and 85% right in sign). RPBE met it. Trends between faces are barely tested. No measured case had a halogen, a precursor or a large ligand, or was on Mo or a silicide.", "Against 9 binding energies of H, O and small molecules on Ru, Rh and Ir, derived from measurements, the mean absolute error was 0.33 eV (29% of the mean size) in rev-vdW-DF2, 0.49 (43%) in r²SCAN+rVV10, 0.33 (29%) in optB88-vdW and 0.29 (25%) in RPBE. In rev-vdW-DF2, all of them were too strong. RPBE's error is mostly that of NH₃ and two alkanes, which it binds too weakly or not at all. In rev-vdW-DF2, 7 differences between them of over 0.2 eV (0.61 on average) were 25% off, and 100% had the right sign. So rev-vdW-DF2 missed our pass mark (0.2 eV and 25%, with differences under 50% off and 85% right in sign). Trends between faces are barely tested. No measured case had a halogen, a precursor or a large ligand, or was on Mo or a compound."], "this_network": {"fragments": 25, "steps": {"with a saddle": 25, "with no saddle on their lowest proposed path": 6, "dropped, since a fragment of theirs falls apart by itself": 2, "left out for want of a value": 1}, "layers": 6, "left_out": ["SiH4* + I* → SiH3* + HI*"]}, "how_steps_are_given": "Each functional's list is the reaction energy and the barrier (electronic, in eV), and log10 of the rate constant per second at 200, 300 and 400 °C. All are for the bare face, and count from reactants that lie apart, so crowding changes them. A rate is the constant times each reactant's coverage, and a landing's is for one site at its dose's pressure. The bonds and the prefactor are rev-vdW-DF2's, and the prefactor goes with the electronic barrier at 300 °C. The lists of fastest steps rank only scissions, chosen transfers and desorption, and not additions or most other reverse steps, which may be faster.", "cycle": {"simulation": "rev-vdW-DF2's at 475 °C", "outcome": "self-limited growth, off the film's composition", "its last cycle's balance for each Ti atom, to two figures, without traces but with side reactions, which an endless supply of gas can make huge": "18 TiI4(g) + 12 SiH4(g) → TiSi2(s) + 17 TiI3(g) + 0.29 SiI4(g) + 8 SiI2(g) + 1.1 SiH3I(g) + 21 H2(g) + 0.65 I2(g) + HI(g) + 0.5 I(g)", "route": "One closed route along that cycle's net flows, for one unit of TiSi2. Others run beside it, so its net reaction needn't be the balance.", "net": {"reaction": "TiI4(g) + 4 SiH4(g) → TiSi2(s) + 2 SiI2(g) + 8 H2(g)", "electronic energy, and free energy at 200, 300 and 400 °C with each gas at 1 bar, in eV": {"rev-vdW-DF2": [2.23, -0.85, -1.43, -2.02], "r²SCAN+rVV10": [3.1, 0.02, -0.56, -1.15], "optB88-vdW": [2.8, -0.28, -0.85, -1.45], "RPBE": [2.75, -0.34, -0.91, -1.51]}, "agreement": "The functionals agree on the sign at 300 °C, where they differ by up to 0.87 eV, or 93% of its mean size.", "by_other_methods": {"about": "Enthalpy at 298 K, partly from measurement. The gases and the solid's free atoms are in each method, in Gaussians, with rev-vdW-DF2's vibrations. The atoms condense by their elements' measured enthalpies of sublimation (CRC Handbook, 2000), and a compound forms from its elements in rev-vdW-DF2. It has no spin–orbit coupling, whose lowering of a heavy atom would put deposition further downhill. No rate or simulation uses it. Against the tabulated enthalpies of 12 reductions of gaseous halides and oxides by H₂, the mean absolute error was 0.46 eV (20% of the mean size) in ωB97M-V, 0.55 (23%) in ωB97M(2) and 0.35 (15%) in CCSD(T). So ωB97M-V missed our pass mark (0.5 eV and 15%). On the 26 reactions by which the slabs' methods were checked, the mean absolute error was 0.72 eV (21% of the mean size) in ωB97M-V, 0.85 (25%) in ωB97M(2) and 0.32 (9.4%) in CCSD(T). On the 3 that burn ligands, the mean absolute error was 1.68 eV (2.7% of the mean size) in ωB97M-V, 1.68 (2.7%) in ωB97M(2) and 0.32 (2.1%) in CCSD(T) (on the 1 that gave a value). No scored case had Rh or Ir.", "enthalpy_at_25_°C_eV": {"CCSD(T)": 2.06, "ωB97M-V": 1.37, "ωB97M(2)": 2.41}}}, "doses": [{"dose": "TiI4", "sum": "TiI4(g) + 2 Si* + 3 I* → TiI3* + 2 SiI2(g)", "steps": [{"step": "TiI4(g) → TiI4*", "rev-vdW-DF2": [-3.12, 0.0, 3.5, 3.5, 3.5], "r²SCAN+rVV10": [-3.07, 0.0, 3.5, 3.5, 3.5], "optB88-vdW": [-3.03, 0.0, 3.5, 3.5, 3.5], "RPBE": [-1.05, 0.0, 3.5, 3.5, 3.5]}, {"step": "TiI4* → TiI3* + I*", "rev-vdW-DF2": [-0.17, 0.02, 12.2, 12.2, 12.3], "r²SCAN+rVV10": [-0.25, 0.02, 12.2, 12.2, 12.3], "optB88-vdW": [-0.19, 0.02, 12.2, 12.2, 12.3], "RPBE": [-0.34, 0.02, 12.2, 12.3, 12.3], "bonds_at_the_saddle": "Ti–I 3.19 Å", "log10_prefactor": 12.4}, {"step": "Si* + I* → SiI*", "times": "2", "rev-vdW-DF2": [0.21, 0.36, 8.3, 9.0, 9.5], "r²SCAN+rVV10": [0.27, 0.42, 7.7, 8.5, 9.1], "optB88-vdW": [0.2, 0.33, 8.7, 9.3, 9.8], "RPBE": [0.18, 0.29, 9.1, 9.7, 10.0], "bonds_at_the_saddle": "Si–I 3.42 Å", "log10_prefactor": 12.2}, {"step": "SiI* + I* → SiI2*", "times": "2", "rev-vdW-DF2": [-0.13, 0.01, 12.4, 12.4, 12.4], "r²SCAN+rVV10": [-0.14, 0.03, 12.2, 12.3, 12.3], "optB88-vdW": [-0.12, 0.0, 13.0, 13.0, 12.9], "RPBE": [-0.08, 0.0, 12.9, 12.8, 12.8], "bonds_at_the_saddle": "Si–I 3.41 Å", "log10_prefactor": 12.5}, {"step": "SiI2* → SiI2(g)", "times": "2", "rev-vdW-DF2": [3.01, 3.01, -14.1, -8.7, -4.9], "r²SCAN+rVV10": [3.13, 3.13, -15.4, -9.8, -5.8], "optB88-vdW": [2.91, 2.91, -13.0, -7.8, -4.2], "RPBE": [1.73, 1.73, -0.5, 2.5, 4.6], "log10_prefactor": 17.7}]}, {"dose": "SiH4", "sum": "TiI3* + 4 SiH4(g) → TiSi2(s) + 8 H2(g) + 2 Si* + 3 I*", "steps": [{"step": "TiI3* → TiI2* + I*", "rev-vdW-DF2": [0.55, 0.55, 7.1, 8.0, 8.7], "r²SCAN+rVV10": [0.63, 0.63, 6.4, 7.4, 8.2], "optB88-vdW": [0.56, 0.56, 7.3, 8.3, 8.9], "RPBE": [0.46, 0.46, 8.2, 8.9, 9.4], "bonds_at_the_saddle": "Ti–I 4.61 Å", "log10_prefactor": 12.8}, {"step": "TiI2* → TiI* + I*", "rev-vdW-DF2": [0.98, 0.2, 2.4, 4.0], "r²SCAN+rVV10": [0.88, 1.14, 0.8, 2.9, 4.4], "optB88-vdW": [0.98, 1.18, 0.4, 2.6, 4.1], "RPBE": [0.99, 1.25, -0.4, 1.9, 3.6], "bonds_at_the_saddle": "Ti–I 4.50 Å", "log10_prefactor": 12.9}, {"step": "SiH4(g) → SiH4*", "times": "4", "rev-vdW-DF2": [-1.13, 0.0, 5.2, 5.1, 5.1], "r²SCAN+rVV10": [-1.2, 0.0, 5.2, 5.1, 5.1], "optB88-vdW": [-1.04, 0.0, 5.2, 5.1, 5.1], "RPBE": [-0.48, 0.0, 5.2, 5.1, 5.1]}, {"step": "TiI* → Ti* + I*", "rev-vdW-DF2": [1.01, 1.01, 2.1, 3.8, 5.1], "r²SCAN+rVV10": [1.16, 1.16, 0.8, 2.8, 4.2], "optB88-vdW": [1.04, 1.04, 2.0, 3.8, 5.1], "RPBE": [1.16, 1.16, 0.7, 2.9, 4.4], "bonds_at_the_saddle": "Ti–I 5.02 Å", "log10_prefactor": 12.7}, {"step": "SiH4* → SiH3* + H*", "times": "4", "rev-vdW-DF2": [-0.07, 0.27, 11.2, 11.6, 11.9], "r²SCAN+rVV10": [-0.09, 0.32, 10.7, 11.2, 11.5], "optB88-vdW": [-0.02, 0.3, 10.9, 11.4, 11.7], "RPBE": [0.03, 0.3, 11.0, 11.4, 11.7], "bonds_at_the_saddle": "Si–H 2.15 Å", "log10_prefactor": 14.0}, {"step": "SiH3* → SiH2* + H*", "times": "4", "rev-vdW-DF2": [0.07, 0.23, 11.3, 11.6, 11.9], "r²SCAN+rVV10": [0.11, 0.27, 10.8, 11.2, 11.6], "optB88-vdW": [0.09, 0.26, 10.9, 11.3, 11.6], "RPBE": [0.13, 0.25, 11.0, 11.4, 11.7], "bonds_at_the_saddle": "Si–H 1.98 Å", "log10_prefactor": 13.6}, {"step": "SiH2* → SiH* + H*", "times": "4", "rev-vdW-DF2": [0.24, 0.61, 7.6, 8.7, 9.4], "r²SCAN+rVV10": [0.31, 0.66, 7.2, 8.3, 9.1], "optB88-vdW": [0.26, 0.64, 7.3, 8.4, 9.2], "RPBE": [0.34, 0.63, 7.5, 8.6, 9.3], "bonds_at_the_saddle": "Si–H 2.12 Å", "log10_prefactor": 14.1}, {"step": "SiH* → Si* + H*", "times": "4", "rev-vdW-DF2": [-0.08, 0.28, 10.8, 11.2, 11.5], "r²SCAN+rVV10": [-0.12, 0.32, 10.4, 10.9, 11.3], "optB88-vdW": [-0.01, 0.36, 9.9, 10.5, 10.9], "RPBE": [-0.06, 0.32, 10.3, 10.8, 11.2], "bonds_at_the_saddle": "Si–H 2.03 Å", "log10_prefactor": 13.7}, {"step": "2 H* → H2*", "times": "8", "rev-vdW-DF2": [0.11, 0.74, 6.3, 7.6, 8.5], "r²SCAN+rVV10": [0.14, 0.79, 5.8, 7.2, 8.2], "optB88-vdW": [0.07, 0.74, 6.3, 7.6, 8.6], "RPBE": [-0.01, 0.69, 6.8, 8.0, 8.9], "bonds_at_the_saddle": "H–H 1.36 Å", "log10_prefactor": 14.1}, {"step": "H2* → H2(g)", "times": "8", "rev-vdW-DF2": [0.38, 0.38, 11.3, 11.9, 12.2], "r²SCAN+rVV10": [0.42, 0.42, 10.9, 11.5, 12.0], "optB88-vdW": [0.36, 0.36, 11.6, 12.1, 12.4], "RPBE": [0.17, 0.17, 13.0, 13.1, 13.1], "log10_prefactor": 15.2}, {"step": "Ti* → Ti(s)", "reaction_energy_eV": {"rev-vdW-DF2": -1.12, "r²SCAN+rVV10": -0.99, "optB88-vdW": -1.12, "RPBE": -1.08}}, {"step": "1/2 Ti(s) + Si* → 1/2 TiSi2(s)", "times": "2", "reaction_energy_eV": {"rev-vdW-DF2": -1.04, "r²SCAN+rVV10": -1.15, "optB88-vdW": -0.98, "RPBE": -1.05}}]}]}, "competing_reactions": {"fastest_steps_of_each_reactant_and_ligand": {"TiI4*": [{"step": "TiI4* → TiI3* + I*", "values": "as above"}, {"step": "TiI4* + Si* → TiI3* + SiI*", "rev-vdW-DF2": [0.05, 0.21, 10.0, 10.4, 10.7], "r²SCAN+rVV10": [0.02, 0.29, 9.1, 9.7, 10.1], "optB88-vdW": [0.01, 0.22, 9.9, 10.3, 10.6], "RPBE": [-0.16, 0.34, 8.6, 9.3, 9.7], "bonds_at_the_saddle": "Ti–I 3.24 Å, I–Si 3.19 Å", "log10_prefactor": 12.3}, {"step": "TiI4* + SiH3* → TiI3* + SiH3I*", "rev-vdW-DF2": [-0.06, 0.41, 8.4, 9.2, 9.7], "r²SCAN+rVV10": [-0.15, 0.49, 7.5, 8.5, 9.1], "optB88-vdW": [-0.08, 0.37, 8.8, 9.5, 10.0], "RPBE": [-0.28, 0.57, 6.7, 7.8, 8.5], "bonds_at_the_saddle": "Ti–I 3.19 Å, I–Si 3.49 Å", "log10_prefactor": 12.8}, {"step": "TiI4* → TiI4(g)", "rev-vdW-DF2": [3.12, 3.12, -14.9, -9.2, -5.4], "r²SCAN+rVV10": [3.07, 3.07, -14.3, -8.8, -5.0], "optB88-vdW": [3.03, 3.03, -13.9, -8.4, -4.7], "RPBE": [1.05, 1.05, 7.2, 9.0, 10.2], "log10_prefactor": 18.2}], "SiH4*": [{"step": "SiH4* → SiH3* + H*", "values": "as above"}, {"step": "SiH4* → SiH4(g)", "rev-vdW-DF2": [1.13, 1.13, 4.7, 6.7, 8.1], "r²SCAN+rVV10": [1.2, 1.2, 4.1, 6.2, 7.6], "optB88-vdW": [1.04, 1.04, 5.8, 7.6, 8.8], "RPBE": [0.48, 0.48, 11.7, 12.5, 13.0], "log10_prefactor": 16.7}]}, "the_precursor_alone": {"about": "One dose and purge of the precursor on the clean face at 400 °C, in rev-vdW-DF2's simulation.", "gases_given_off_less_taken_up_per_nm2": {"TiI4(g)": -1.9, "TiI3(g)": 0.73, "I2(g)": 0.0071}, "left_on_each_nm2": {"I*": 1.9, "TiI3*": 1.2, "Si*": 0.32}, "doubt": "For its gases to leave at 400 °C, the model's crowding has to weaken their binding: TiI3's by at least 1.2 eV. On a real face they may stay, or react in another way.", "one_of_its_routes": "TiI4(g) → TiI3* + I*", "steps": [{"step": "TiI4(g) → TiI4*", "values": "as above"}, {"step": "TiI4* → TiI3* + I*", "values": "as above"}]}, "by_thermodynamics": {"about": "Each reactant's most favourable overall reaction by itself or with the film, whatever its rate, among the calculated solids and this network's gases, by rev-vdW-DF2's free energy at 300 °C.", "TiI4": "none", "SiH4": {"reaction": "TiSi(s) + SiH4(g) → TiSi2(s) + 2 H2(g)", "electronic energy, and free energy at 200, 300 and 400 °C with each gas at 1 bar, in eV": {"rev-vdW-DF2": [-0.32, -0.86, -0.96, -1.06], "r²SCAN+rVV10": [-0.2, -0.74, -0.84, -0.94], "optB88-vdW": [-0.1, -0.64, -0.74, -0.84], "RPBE": [-0.08, -0.61, -0.71, -0.82]}, "agreement": "The functionals agree on the sign at 300 °C, where they differ by up to 0.25 eV, or 31% of its mean size."}}, "decomposition_in_the_gas": {"method": "Single points in Gaussian bases in our DFT code, on PBE0-D3(BJ) structures, for the single steps that a search with the learned potential OrbMol-v2 found likeliest. Saddles have transition-state theory's rates, and bonds that break without one a ceiling, from rejoining at every collision. The rates are for 10 Pa of the vapour in 100 Pa of N2, and are forward ones alone, so less is lost where the products rejoin. Surfaces, chains and routes of several steps aren't counted, and can be far faster. Against 5 measured rates of silanes' and aluminium alkyls' eliminations at high pressure, the rates were off by a mean factor of 18.1 in ωB97M-V, 19.8 in PBE0-D3(BJ) and 86.0 in r²SCAN-D4. As free-energy barriers, in ωB97M-V, 8 differences between them of over 0.2 eV (0.68 on average) were 29% off, and 100% had the right sign. So ωB97M-V missed our pass mark (tenfold, with differences under 50% off and 85% right in sign). No transition metal's rate was checked, nor the slowing at low pressure. These rates aren't in the simulation.", "TiI4": {"fastest_at_400_°C": "TiI4 → TiI3 + I", "doubts": ["Some of these results are doubtful; see the notes after them."], "log10 of a ceiling on the calculated channels' forward rate per second at 200, 300 and 400 °C": {"ωB97M-V": [-5.8, -2.7, -0.6], "PBE0-D3(BJ)": [-9.5, -5.7, -3.1], "r²SCAN-D4": [-12.3, -7.9, -4.9], "ωB97M(2)": [-12.8, -8.3, -5.2], "CCSD(T)": [-11.4, -7.2, -4.3]}, "notes_on_the_results": {"doubts": ["ωB97M-V's energy of TiI4 → TiI3 + I is 59 kJ/mol below CCSD(T)'s 280 (both electronic), so the main value is unsure."]}}, "SiH4": {"fastest_at_400_°C": "SiH4 → SiH2 + H2", "doubts": ["This molecule is one of the check's. At 837 °C and high pressure, ωB97M-V's rate for single molecules is 7.4 times too slow."], "log10 of the calculated channels' forward rate per second at 200, 300 and 400 °C": {"ωB97M-V": [-13.9, -9.4, -6.3], "PBE0-D3(BJ)": [-14.8, -10.2, -6.9], "r²SCAN-D4": [-15.2, -10.5, -7.2], "ωB97M(2)": [-14.9, -10.2, -7.0], "CCSD(T)": [-14.4, -9.8, -6.7]}}}}, "simulated_growth": {"about": "Simulated every 25 °C. Growth is the metal's atoms a nm² in the last cycle, and counts from 0.15. It's unlimited, as in chemical vapour deposition, if it's over 30 or if a dose of the precursor by itself still deposits over a quarter as much after 200 to 1,900 s of it, on the shared steps, which lack any traps or routes that this cycle's add. That deposit may then still be changing, by tenfold or more. What one reactant deposits otherwise is named at about that share, and etching is a net loss of the metal. Such rates assume an endless supply of gas. Self-limited growth needn't be saturated, since the cycle may clear the residues that stop a reactant by itself. A window is where growth is self-limited, the metal's share of the deposit is within 9 at.% of the film's, the precursor doesn't go on depositing with its residues, and no foreign solid is named. One is named only if it's favoured at the end of every dose (in unlimited growth, of the precursor's), among the elements and the incomplete set of compounds, nearly all binary, that were calculated. The face also has to hold over one atom a nm² of each of its foreign elements, even if only in whole ligands, so a solid may be favoured within a window too. Of several, the one that gains most for each of its atoms is named, though another may be more stable. Where the cycles swing, and no solid passes that test in all of them, one that passes it in over half of them is named. All four functionals put every checked deposition from a halide, a carbonyl or RuO4 too far uphill, by about half of its enthalpy's mean size, so a lack of growth, or etching, may be false even where they agree.", "rev-vdW-DF2": {"outcomes": {"50 to 450 °C": "no growth of TiSi", "475 to 550 °C": "self-limited growth, off the film's composition", "575 °C": "self-limited growth, off the film's composition; a dose converts or removes nearly all of the main solid within reach, so the amounts may depend on that assumed depth", "600 °C": "no growth of TiSi; a dose converts or removes nearly all of the main solid within reach, so the amounts may depend on that assumed depth", "625 to 650 °C": "etching; a dose converts or removes nearly all of the main solid within reach, so the amounts may depend on that assumed depth"}, "°C": [100, 150, 200, 250, 300, 350, 400], "Ti in a cycle": [0, 0, 0, 0, 0, 0, 0], "Si in a cycle": [0, 0, 0, 0, 0, 0, 0], "Ti from the precursor alone": [0, 0, 0, 0, 0, 0, 0], "at_400_°C_where_the_cycles_give_no_growth": {"left_on_each_nm2": {"Si*": 15, "I*": 1.9, "TiI3*": 1.2}, "most_limiting_step": "TiI* → Ti* + I*, in the dose and purge of SiH4. Its barrier on the bare face is 1.01 eV. Made ten times faster both ways, it raises the growth a few cycles later from 0.00069 to 0.0066, the most of 15 tried that pile up no residue. Over the last 20 of 200 more cycles the mean growth is 0.011 with that haste, and 0.00067 without. It makes a bare adatom, which real growth may not need."}}, "r²SCAN+rVV10": {"outcomes": {"50 to 500 °C": "no growth of TiSi", "525 °C": "no growth of TiSi; a dose converts or removes nearly all of the main solid within reach, so the amounts may depend on that assumed depth", "550 to 650 °C": "etching; a dose converts or removes nearly all of the main solid within reach, so the amounts may depend on that assumed depth"}, "°C": [100, 150, 200, 250, 300, 350, 400], "Ti in a cycle": [0, 0, 0, 0, 0, 0, 0], "Si in a cycle": [0, 0, 0, 0, 0, 0, 0], "Ti from the precursor alone": [0, 0, 0, 0, 0, -0.0055, -0.042], "where_the_layer_swings_from_cycle_to_cycle_so_that_the_last_ones'_mean_is_given": "425 °C", "at_400_°C_where_the_cycles_give_no_growth": {"left_on_each_nm2": {"Si*": 15, "I*": 3.7}}}, "optB88-vdW": {"outcomes": {"50 to 425 °C": "no growth of TiSi", "450 °C": "self-limited growth, off the film's composition", "475 to 525 °C": "self-limited growth, off the film's composition; a dose converts or removes nearly all of the main solid within reach, so the amounts may depend on that assumed depth", "550 °C": "no growth of TiSi; a dose converts or removes nearly all of the main solid within reach, so the amounts may depend on that assumed depth", "575 to 650 °C": "etching; a dose converts or removes nearly all of the main solid within reach, so the amounts may depend on that assumed depth"}, "°C": [100, 150, 200, 250, 300, 350, 400], "Ti in a cycle": [0, 0, 0, 0, 0, 0, 0.015], "Si in a cycle": [0, 0, 0, 0, 0, 0, 0.03], "Ti from the precursor alone": [0, 0, 0, 0, 0, 0, -0.0053], "where_the_layer_swings_from_cycle_to_cycle_so_that_the_last_ones'_mean_is_given": "350 to 375 °C", "at_400_°C_where_the_cycles_give_no_growth": {"left_on_each_nm2": {"Si*": 14, "TiI3*": 2.0, "I*": 0.45}, "most_limiting_step": "TiI* → Ti* + I*, in the dose and purge of SiH4. Its barrier on the bare face is 1.04 eV. Made ten times faster both ways, it raises the growth a few cycles later from 0.015 to 0.079, the most of 20 tried that pile up no residue. Over the last 20 of 200 more cycles the mean growth is 0.079 with that haste, and 0.015 without. It makes a bare adatom, which real growth may not need."}}, "RPBE": {"outcomes": {"50 to 375 °C": "no growth of TiSi", "400 °C": "no growth of TiSi; a dose converts or removes nearly all of the main solid within reach, so the amounts may depend on that assumed depth", "425 to 650 °C": "etching; a dose converts or removes nearly all of the main solid within reach, so the amounts may depend on that assumed depth"}, "°C": [100, 150, 200, 250, 300, 350, 400], "Ti in a cycle": [0, 0, 0, 0, 0, 0, 0], "Si in a cycle": [0, 0, 0, 0, 0, 0, 0], "Ti from the precursor alone": [0, 0, 0, 0, -0.0096, -0.053, "etches all within reach"], "at_400_°C_where_the_cycles_give_no_growth": {"left_on_each_nm2": {"Si*": 14}}}, "rev-vdW-DF2, if every adsorbate crowds every other": {"50 to 600 °C": "no growth of TiSi", "625 to 650 °C": "etching; a dose converts or removes nearly all of the main solid within reach, so the amounts may depend on that assumed depth"}, "rev-vdW-DF2, if a metal atom can join or leave the film with one halogen, as at a kink": {"50 to 275 °C": "no growth of TiSi", "300 to 550 °C": "self-limited growth, off the film's composition", "575 to 650 °C": "etching; a dose converts or removes nearly all of the main solid within reach, so the amounts may depend on that assumed depth"}}, "one_simulated_cycle": {"about": "Cycle 6 of rev-vdW-DF2's simulation at 475 °C, on each nm². Only the largest amounts are given.", "doses": [{"dose": "TiI4", "gases_given_off_less_taken_up": {"TiI4(g)": -5.1, "TiI3(g)": 4.7, "SiI2(g)": 2.2, "I2(g)": 0.18, "I(g)": 0.13, "SiI4(g)": 0.08}, "left_after_its_purge": {"Si*": 13, "TiI3*": 1.4, "I*": 1.4}, "change_in_solids": {"TiSi2(s)": -0.61, "TiSi(s)": 0.46, "Ti5Si4(s)": 0.037}}, {"dose": "SiH4", "gases_given_off_less_taken_up": {"H2(g)": 5.7, "SiH4(g)": -3.2, "SiH3I(g)": 0.32, "HI(g)": 0.28, "TiI4(g)": 0.043}, "left_after_its_purge": {"Si*": 15, "I*": 1.4, "TiI3*": 1.2}, "change_in_solids": {"TiSi2(s)": 0.88, "TiSi(s)": -0.46, "Ti5Si4(s)": -0.037}}]}, "simulated_window_up_to_400_°C": {"rev-vdW-DF2": "none", "r²SCAN+rVV10": "none", "optB88-vdW": "none", "RPBE": "none", "agreement": "No functional has one.", "rev-vdW-DF2, if every adsorbate crowds every other": "none", "rev-vdW-DF2, if the steps whose tops weren't found have no barrier": "none", "rev-vdW-DF2, if a metal atom can join or leave the film with one halogen, as at a kink": "none"}}